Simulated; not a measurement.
{"formula": "Hf2Ni3As3", "space_group": "Pnma", "property": "relaxed structure and formation energy", "method": {"name": "r²SCAN", "program": "dft", "known_error": "On compounds other than oxides and halides in our tests, it missed measured formation enthalpies by 0.06 eV per atom and volumes by 1.6% on average. Its competing phases and elements may have used any of our builds. Put on one zero, their energies agreed within 0.13 meV per atom in nine of ten, but about one magnetic run in fifty ended in another state."}, "notes": ["A learned potential took the relaxation's first steps, and DFT finished it. No distortion of lower symmetry was looked for, except any that an order of spins or orbitals brings, so the crystal may be unstable against one.", "The values with spin–orbit coupling rest on a further run, with no atom moved. All the others leave it out.", "The hull is built from a list of measured and predicted phases of these elements, in the same method. Most of those were relaxed by a learned potential and then loosely by DFT, which in a few left the potential's cell as it was.", "In our tests the cohesive energies of 22 transition metals missed by 0.4 eV per atom on average, and a compound carries its elements' errors in proportion.", "The states at the Fermi level are averaged over about 0.1 eV.", "A label such as Hf1 counts that element's sites, in the structure's order.", "The formation energy is relative to hcp Hf, ferromagnetic fcc Ni and black As (not its usual form).", "Our list of phases has no other structure of this formula, so none was compared."], "structure": {"cell": {"a": 12.621, "b": 3.715, "c": 10.311}, "sites": [["Hf", "4c", 0.0051, 0.25, 0.1694], ["Hf", "4c", 0.2893, 0.25, 0.0718], ["Ni", "4c", 0.0154, 0.25, 0.5966], ["Ni", "4c", 0.2838, 0.25, 0.3628], ["Ni", "4c", 0.3346, 0.25, 0.7767], ["As", "4c", 0.1029, 0.25, 0.4001], ["As", "4c", 0.144, 0.25, 0.7593], ["As", "4c", 0.3755, 0.25, 0.5539]], "relaxed_in": "r²SCAN", "before_relaxation": {"source": "a calculated one from the Materials Project", "space_group": "Pnma", "cell": {"a": 12.616, "b": 3.71, "c": 10.301}, "sites": [["Hf", "4c", 0.0052, 0.25, 0.1696], ["Hf", "4c", 0.2891, 0.25, 0.0713], ["Ni", "4c", 0.015, 0.25, 0.5965], ["Ni", "4c", 0.2842, 0.25, 0.3619], ["Ni", "4c", 0.3344, 0.25, 0.7765], ["As", "4c", 0.1033, 0.25, 0.4], ["As", "4c", 0.1438, 0.25, 0.7589], ["As", "4c", 0.3756, 0.25, 0.5538]]}}, "values": {"formation_energy_eV_per_atom": -0.76, "energy_above_hull_meV_per_atom": 0, "cohesive_energy_eV_per_atom": 5.17, "band_gap_eV": 0.0, "states_at_fermi_level_per_eV_per_atom": 0.47, "unenhanced_sommerfeld_coefficient_mJ_per_K2_per_mol_of_atoms": 1.12, "density_g_per_cm3": 10.41, "volume_Å3_per_atom": 15.11, "magnetic_order": "none", "formation_energy_with_spin_orbit_eV_per_atom": -0.757, "band_gap_with_spin_orbit_eV": 0.0, "states_at_fermi_level_with_spin_orbit_per_eV_per_atom": 0.47, "dimensions_of_bonding": 3, "is_polar": false, "nearest_neighbours_Å": {"Ni–As": 2.29, "Hf–As": 2.67}, "neighbours": {"Hf1": "6 As at 2.67 to 2.82 Å, 5 Ni (1 at 2.81, 2 at 2.96 and 2 at 3.06 Å) and 4 Hf (2 at 3.71, 1 at 3.73 and 1 at 3.81 Å) [HfAs₆ octahedron, angles 80 to 98°]", "Hf2": "6 As (2 at 2.79, 2 at 2.81 and 2 at 2.90 Å), 9 Ni at 2.99 to 3.34 Å and 4 Hf (2 at 3.71, 1 at 3.73 and 1 at 3.81 Å) [HfAs₆ trigonal prism; 1 more As at 3.71 Å]", "Ni1": "4 As (1 at 2.31, 1 at 2.33 and 2 at 2.38 Å), 3 Ni (1 at 2.63 and 2 at 2.75 Å) and 4 Hf (2 at 3.06 and 2 at 3.10 Å) [NiAs₄ tetrahedron, angles 102 to 115°]", "Ni2": "4 As (1 at 2.29, 1 at 2.32 and 2 at 2.33 Å), 2 Ni at 2.54 Å and 4 Hf (1 at 2.81, 2 at 2.99 and 1 at 3.00 Å) [NiAs₄ tetrahedron, angles 101 to 118°]", "Ni3": "4 As (1 at 2.35, 2 at 2.39 and 1 at 2.41 Å), 3 Ni (2 at 2.54 and 1 at 2.63 Å) and 5 Hf (2 at 2.96, 1 at 3.10 and 2 at 3.22 Å) [NiAs₄ tetrahedron, angles 98 to 117°]", "As1": "6 Ni at 2.31 to 2.39 Å and 3 Hf (1 at 2.68 and 2 at 2.90 Å)", "As2": "4 Ni (3 at 2.33 and 1 at 2.41 Å) and 4 Hf (2 at 2.74 and 2 at 2.81 Å)", "As3": "2 Ni at 2.29 and 2.35 Å (137° apart) and 5 Hf (2 at 2.67, 2 at 2.79 and 1 at 2.82 Å)"}, "lowest_mixture_of_other_formulas": [{"formula": "Hf3Ni3As4", "space_group": "I-43d", "share_of_atoms": 0.664, "formation_energy_eV_per_atom": -0.851, "structure_is_from": "Alexandria"}, {"formula": "Hf3Ni7As4", "space_group": "C2/m", "share_of_atoms": 0.237, "formation_energy_eV_per_atom": -0.669, "structure_is_by_analogy": true}, {"formula": "Ni11As8", "space_group": "P4_12_12", "share_of_atoms": 0.099, "formation_energy_eV_per_atom": -0.309, "structure_is_from": "the Materials Project"}], "energy_above_that_mixture_meV_per_atom": -5}, "notes_on_the_results": {"notes": ["Through its 6 As, Hf1 shares a face with 1 Ni, edges with 6 Hf and 4 Ni, and corners with 8 Hf (Hf–As–Hf 119 to 148°) and 9 Ni. Through its 6 As, Hf2 shares faces with 2 Hf, edges with 2 Hf and 9 Ni, and corners with 8 Hf (Hf–As–Hf 119 to 148°) and 6 Ni. Through its 4 As, Ni1 shares edges with 5 Hf and 3 Ni, and corners with 3 Hf and 12 Ni (Ni–As–Ni 102 to 145°). Through its 4 As, Ni2 shares a face with 1 Hf, edges with 3 Hf and 2 Ni, and corners with 7 Hf and 8 Ni (Ni–As–Ni 106 to 137°). Through its 4 As, Ni3 shares edges with 5 Hf and 3 Ni, and corners with 5 Hf and 8 Ni (Ni–As–Ni 102 to 145°).", "The relaxed crystal is itself among the listed phases, one from the Materials Project, and the Materials Project or the COD lists a sample in its space group.", "No lower state came from starting with parallel or opposed spins."]}, "run_times": {"relaxation_and_ground_state": ["The learned potential PET-OMat, first guess at the structure, which DFT may not use (32 atoms): 8 s on 4 vCPUs (Intel Xeon).", "r²SCAN single point, 15 runs (32 atoms): from 28 s (108 k-points, light settings) to 3.9 min (84 k-points, spin-polarised, light settings) on 4 vCPUs, summing to 30 min.", "r²SCAN single point (64 atoms, 54 k-points, spin-polarised, light settings): 1.8 min on 16 vCPUs (Intel Xeon 6975P-C).", "r²SCAN relaxation (32 atoms, 84 k-points, 5 steps): 5 s on one H100 GPU.", "r²SCAN single point with band energies (32 atoms, 96 k-points, bands at 117 k-points): 2.0 min on 4 vCPUs (Intel Xeon 6975P-C).", "r²SCAN single point with density of states (32 atoms, 48 k-points, 384-point k-mesh for the density of states): 70 s on 4 vCPUs (AMD EPYC 9R45).", "r²SCAN+SOC single point with density of states (32 atoms, 48 k-points, 384-point k-mesh for the density of states): 3.4 min on 16 vCPUs (AMD EPYC).", "Together these used 3.6 vCPU-hours and 5 s of an H100."]}}